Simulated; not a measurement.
{"material": "In(101) on LaOBr(001) (matlockite structure)", "family": "metal films on oxides and halides", "design": {"metal": "In(101)", "substrate": "LaOBr(001)"}, "interface": "In(101) on LaOBr(001) (matlockite structure)", "metal_structure": "body-centred tetragonal", "model": "A clean film on a clean face, at 0 K. It is strained to a common cell with at least six of its atoms to a layer, and never to a smaller one or a multiple of that, even where the two lattices match, so it usually meets the face at many different sites. The work of adhesion is the work to part them, or twice the metal's surface energy if that is less. The contact angle follows from it by the Young–Dupré equation.", "method": "r²SCAN+rVV10 with PAW, in the DFT code. The learned potential PET-MAD searched for the face's reconstruction and the film's placing, and DFT relaxed the lowest that it found, with the ceramic's lower half held and the film's outer layers rigid. There is no dipole correction. Each material's crystal, the ceramic's surface energy and the metal's were calculated once beforehand, and aren't among this design's timed runs. The crystals are from the DFT code, and a surface energy whose method isn't given above is from the DFT code.", "check_against_measurements": {"summary": "The work of adhesion was compared with published wetting, mostly read at second hand (Harding 1970, Ogino 1973, Li 1992, Gladkikh 2015, and others). Nearly all is of liquid drops, whose works were divided by 0.78, the median ratio of the liquids' measured tensions to the calculated surface energies. On 46 pairs, changes were 0.73 J/m² off, against 0.84 for predicting none, but changes of substrate alone were no better than predicting none, and Fe, Co and Ni on silica came out about 1 J/m² too low. So the least change is supported only for a change of metal. A single contact angle, fitted to all pairs, does better, at 0.60. Pairs that reacted in the laboratory were left out, though some are allowed here, such as Ti on MgO. The angle was not scored, and the height and the barrier are unchecked. Three pairs that were found later, on Y₂O₃ and BaTiO₃, were missed by 0.4 to 0.6 J/m², and leave those figures nearly as they are. Only 16 of the listed crystals were compared, so the rest are unchecked, as are films of Sb, Bi and compounds.", "properties": {"work of adhesion": {"bar": "missed, with an error in a change of 0.73 J/m² where at most 0.45 was allowed, and 73% of signs right where 80% were needed", "least_change_taken_as_resolved": "0.8 J/m²"}}, "failed": {"a work of adhesion's change between two substrates": "an error in a change of 0.68 J/m², against a bar of 0.45 and 0.60 for predicting no change"}}, "work_of_adhesion_J_per_m2": 0.27, "work_to_part_J_per_m2": 0.27, "work_to_part_before_sides_relax_J_per_m2": 0.28, "work_to_part_by_PET_MAD_J_per_m2": 0.07, "given_back_as_sides_relax_J_per_m2": {"film": 0.0, "ceramic": 0.0}, "contact_angle_degrees": 118, "metal_surface_energy_J_per_m2": 0.52, "ceramic_surface_energy_mean_of_both_faces_J_per_m2": 0.23, "first_layer_above_highest_ceramic_atom_angstrom": 3.45, "first_layer_to_nearest_ceramic_atom": {"In–Br": {"least_angstrom": 3.52, "mean_angstrom": 3.83, "film_atoms": 9, "film_atoms_near_the_least": 6, "near_means_within_angstrom": 0.35}, "In–La": {"least_angstrom": 4.94, "mean_angstrom": 5.29, "film_atoms": 9, "film_atoms_near_the_least": 5, "near_means_within_angstrom": 0.35}, "In–O": {"least_angstrom": 6.31, "mean_angstrom": 6.38, "film_atoms": 9, "film_atoms_near_the_least": 9, "near_means_within_angstrom": 0.35}}, "in_the_top_angstrom_of_a_cell_of_the_bare_face": "1 Br", "area_angstrom2": 85.8, "film_principal_strains": [0.0084, -0.0043], "angle_as_laid_between_film_shortest_in_plane_bond_and_face_shortest_repeat_degrees": 45.0, "k_mesh": [5, 2, 1], "electron_barrier_with_HSE06_edges_eV": 1.19, "ceramic_HSE06_gap_on_its_mesh_eV": 5.19, "barrier_range_over_the_middle_atoms_eV": 0.02, "barrier_definition": "The bulk's HSE06 conduction edge, lined up on the electrostatic potential at the slab's middle atoms, less the slab's r²SCAN+rVV10 Fermi level. The range is the span of those atoms' line-ups. That span is between single sites of a thin, relaxed slab, and isn't the mean's error. In 173 test designs the innermost atoms alone moved the mean by at most about 0.25 eV.", "crystals": ["LaOBr is indexed in P4/nmm, with a = 4.143 Å, c = 7.410 Å, as DFT relaxed it. It started from the Crystallography Open Database's entry 1530049, which PET-MAD relaxed first."], "structure_relaxed_by_PET_MAD": {"cell_angstrom": [[4.143, 4.143, 0.0], [-12.43, 8.287, 0.0], [0.0, 0.0, 35.544]], "elements": ["Br", "Br", "Br", "Br", "Br", "La", "La", "La", "La", "La", "O", "O", "O", "O", "O", "O", "O", "O", "O", "O", "La", "La", "La", "La", "La", "Br", "Br", "Br", "Br", "Br", "Br", "Br", "Br", "Br", "Br", "La", "La", "La", "La", "La", "O", "O", "O", "O", "O", "O", "O", "O", "O", "O", "La", "La", "La", "La", "La", "Br", "Br", "Br", "Br", "Br", "In", "In", "In", "In", "In", "In", "In", "In", "In", "In", "In", "In", "In", "In", "In", "In", "In", "In", "In", "In", "In", "In", "In", "In", "In", "In", "In", "In", "In", "In", "In", "In", "In", "In", "In", "In"], "positions_angstrom": [[-6.217, 8.285, 5.5], [-2.073, 4.141, 5.5], [-2.073, 8.285, 5.5], [-10.36, 8.285, 5.5], [2.07, 4.141, 5.5], [-8.289, 10.357, 7.087], [-4.145, 6.213, 7.087], [-8.289, 6.213, 7.087], [-0.002, 2.07, 7.087], [-0.002, 6.213, 7.087], [-8.289, 8.285, 8.278], [-4.146, 4.142, 8.278], [-4.146, 8.285, 8.278], [4.141, 4.142, 8.278], [-0.002, 4.142, 8.278], [-6.217, 10.357, 8.278], [-2.074, 6.214, 8.278], [-6.217, 6.214, 8.278], [2.07, 2.07, 8.278], [-2.074, 2.07, 8.278], [-6.217, 8.285, 9.472], [-2.074, 4.142, 9.472], [-2.074, 8.285, 9.472], [-10.36, 8.285, 9.472], [2.07, 4.142, 9.472], [-8.287, 10.359, 10.97], [-4.143, 6.215, 10.97], [-8.287, 6.215, 10.97], [0.0, 2.072, 10.97], [0.0, 6.215, 10.97], [-6.214, 8.285, 13.098], [-2.071, 4.143, 13.1], [-6.214, 4.142, 13.1], [-10.358, 8.286, 13.097], [2.072, 4.143, 13.098], [-8.286, 10.358, 14.569], [-4.141, 6.213, 14.575], [-8.285, 6.213, 14.569], [0.0, 2.071, 14.568], [0.0, 6.216, 14.574], [-8.282, 8.286, 15.802], [-4.138, 4.143, 15.809], [-4.138, 8.288, 15.804], [4.149, 4.144, 15.802], [0.004, 4.142, 15.803], [-6.21, 10.357, 15.802], [-2.067, 6.213, 15.809], [-6.212, 6.213, 15.803], [2.075, 2.07, 15.801], [-2.066, 2.07, 15.803], [-6.215, 8.289, 16.973], [-2.068, 4.143, 16.978], [-2.069, 8.288, 16.978], [-10.356, 8.287, 16.971], [2.076, 4.142, 16.972], [-8.287, 10.353, 18.619], [-4.151, 6.22, 18.625], [-8.284, 6.214, 18.624], [0.003, 2.069, 18.624], [0.011, 6.202, 18.623], [-2.501, 4.57, 21.974], [0.648, 5.57, 21.982], [-4.81, 6.892, 21.992], [-1.662, 7.882, 21.978], [-7.109, 9.208, 21.963], [-8.08, 6.036, 21.939], [-9.463, 11.559, 21.974], [-10.348, 8.312, 21.962], [-0.199, 2.294, 21.939], [-2.132, 2.71, 24.729], [1.078, 3.638, 24.733], [-4.443, 5.007, 24.712], [-1.234, 5.94, 24.711], [-6.747, 7.323, 24.733], [-3.531, 8.254, 24.731], [-9.046, 9.624, 24.69], [-5.83, 10.548, 24.717], [-12.267, 8.698, 24.718], [-0.866, 4.012, 27.344], [2.356, 4.933, 27.344], [-3.168, 6.314, 27.344], [-4.089, 3.092, 27.344], [-5.47, 8.616, 27.344], [-6.391, 5.394, 27.344], [-7.772, 10.918, 27.344], [-8.693, 7.695, 27.344], [-10.995, 9.997, 27.344], [-2.842, 4.339, 30.044], [0.381, 5.259, 30.044], [-5.144, 6.64, 30.044], [-1.921, 7.561, 30.044], [-7.446, 8.942, 30.044], [-4.223, 9.863, 30.044], [-9.748, 11.244, 30.044], [-10.668, 8.022, 30.044], [-0.54, 2.037, 30.044]]}, "structure_relaxed_by_DFT": {"cell_angstrom": [[4.143, 4.143, 0.0], [-12.43, 8.287, 0.0], [0.0, 0.0, 35.544]], "elements": ["Br", "Br", "Br", "Br", "Br", "La", "La", "La", "La", "La", "O", "O", "O", "O", "O", "O", "O", "O", "O", "O", "La", "La", "La", "La", "La", "Br", "Br", "Br", "Br", "Br", "Br", "Br", "Br", "Br", "Br", "La", "La", "La", "La", "La", "O", "O", "O", "O", "O", "O", "O", "O", "O", "O", "La", "La", "La", "La", "La", "Br", "Br", "Br", "Br", "Br", "In", "In", "In", "In", "In", "In", "In", "In", "In", "In", "In", "In", "In", "In", "In", "In", "In", "In", "In", "In", "In", "In", "In", "In", "In", "In", "In", "In", "In", "In", "In", "In", "In", "In", "In", "In"], "positions_angstrom": [[-6.217, 8.285, 5.5], [-2.073, 4.141, 5.5], [-2.073, 8.285, 5.5], [-10.36, 8.285, 5.5], [2.07, 4.141, 5.5], [-8.289, 10.357, 7.087], [-4.145, 6.213, 7.087], [-8.289, 6.213, 7.087], [-0.002, 2.07, 7.087], [-0.002, 6.213, 7.087], [-8.289, 8.285, 8.278], [-4.146, 4.142, 8.278], [-4.146, 8.285, 8.278], [4.141, 4.142, 8.278], [-0.002, 4.142, 8.278], [-6.217, 10.357, 8.278], [-2.074, 6.214, 8.278], [-6.217, 6.214, 8.278], [2.07, 2.07, 8.278], [-2.074, 2.07, 8.278], [-6.217, 8.285, 9.472], [-2.074, 4.142, 9.472], [-2.074, 8.285, 9.472], [-10.36, 8.285, 9.472], [2.07, 4.142, 9.472], [-8.287, 10.359, 10.97], [-4.143, 6.215, 10.97], [-8.287, 6.215, 10.97], [0.0, 2.072, 10.97], [0.0, 6.215, 10.97], [-6.216, 8.286, 13.022], [-2.073, 4.142, 13.022], [-6.216, 4.142, 13.022], [-10.36, 8.285, 13.022], [2.071, 4.142, 13.022], [-8.288, 10.356, 14.519], [-4.145, 6.213, 14.518], [-8.289, 6.213, 14.517], [-0.002, 2.07, 14.516], [-0.002, 6.213, 14.518], [-8.289, 8.284, 15.713], [-4.146, 4.141, 15.713], [-4.145, 8.285, 15.713], [4.142, 4.142, 15.713], [-0.002, 4.141, 15.712], [-6.216, 10.357, 15.714], [-2.074, 6.213, 15.713], [-6.218, 6.213, 15.712], [2.069, 2.069, 15.712], [-2.073, 2.07, 15.712], [-6.217, 8.284, 16.903], [-2.074, 4.141, 16.904], [-2.074, 8.284, 16.905], [-10.361, 8.285, 16.906], [2.07, 4.141, 16.902], [-8.292, 10.354, 18.465], [-4.15, 6.214, 18.467], [-8.287, 6.211, 18.474], [-0.003, 2.072, 18.473], [-0.0, 6.208, 18.467], [-2.724, 4.46, 21.857], [0.499, 5.379, 21.956], [-5.034, 6.768, 21.962], [-1.81, 7.686, 21.86], [-7.328, 9.059, 21.915], [-8.251, 5.846, 21.979], [-9.642, 11.366, 21.929], [-10.554, 8.147, 21.838], [-0.43, 2.163, 21.982], [-2.273, 2.63, 24.612], [0.974, 3.544, 24.624], [-4.581, 4.881, 24.575], [-1.376, 5.821, 24.578], [-6.857, 7.235, 24.624], [-3.629, 8.131, 24.607], [-9.197, 9.487, 24.577], [-5.968, 10.443, 24.594], [-12.389, 8.576, 24.591], [-0.689, 4.171, 27.233], [2.534, 5.092, 27.233], [-2.991, 6.473, 27.233], [-3.912, 3.25, 27.233], [-5.293, 8.775, 27.233], [-6.214, 5.552, 27.233], [-7.595, 11.077, 27.233], [-8.516, 7.854, 27.233], [-10.818, 10.156, 27.233], [-2.665, 4.497, 29.932], [0.558, 5.418, 29.932], [-4.967, 6.799, 29.932], [-1.744, 7.72, 29.932], [-7.269, 9.101, 29.932], [-4.046, 10.022, 29.932], [-9.571, 11.403, 29.932], [-10.491, 8.18, 29.932], [-0.363, 2.195, 29.932]]}, "run_times": ["search of a film's placings with PET-MAD (96 atoms): 34 s on 16 vCPUs (Intel Xeon).", "r²SCAN+rVV10 relaxation of a slab, 5 runs (36 to 96 atoms): 45 to 301 s each on 16 vCPUs (AMD EPYC, Intel Xeon).", "r²SCAN+rVV10 relaxation of a joined cell (96 atoms): 821 s on 16 vCPUs (Intel Xeon).", "r²SCAN+rVV10 relaxation of a bare slab, 2 runs (60 atoms): 50 to 225 s each on 16 vCPUs (AMD EPYC, Intel Xeon).", "r²SCAN+rVV10 relaxation of a bare film in the DFT code, 2 runs (36 atoms): 80 to 94 s each on 16 vCPUs (AMD EPYC).", "r²SCAN+rVV10 single point of a crystal (6 atoms): 7 s on 16 vCPUs (AMD EPYC).", "HSE06 single point of a crystal (6 atoms): 12 s on 16 vCPUs (AMD EPYC).", "r²SCAN+rVV10 single point of a joined cell (96 atoms): 91 s on 16 vCPUs (AMD EPYC)."]}